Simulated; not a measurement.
{"formula": "CoF2", "space_group": "Pa-3", "property": "band gap", "method": {"name": "HSE06, without phonons or spin–orbit coupling", "program": "dft", "known_error": "In our tests on 44 magnetic insulators of 3d metals, HSE06 missed the measured gap, mostly an edge of absorption, by 0.7 eV on average, and was usually too wide."}, "notes": ["Excitations within a partly filled d shell can absorb light far below this gap.", "The remaining notes are on the crystal's structure and ground state.", "r²SCAN+U can choose the wrong magnetic order, or give one to a crystal that really has none."], "caution": "The crystal's structure or ground state is in some doubt; see the notes after the results.", "structure": {"cell": {"a": 5.052}, "sites": [["Co", "4a", 0, 0, 0], ["F", "8c", 0.3342, 0.3342, 0.3342]], "relaxed_in": "r²SCAN+U (U = 2.3 eV on Co)", "starting_structure": "a calculated one from the Materials Cloud three-dimensional crystals database, as copied in the data set Massive Atomic Diversity"}, "values": {"band_gap_eV": 5.02, "gap_type": "direct", "valence_top_at": "Γ", "conduction_bottom_at": "Γ", "least_direct_gap_eV": 5.02, "sizes_of_the_largest_moments_within_atomic_spheres_μB": {"Co": 2.67}}, "measured": ["Measured on CoF2 (rutile, P42/mnm): ordered moment 2.57 μB (powder, for Co, neutron diffraction).", "Measured on CoF2 (P42/mnm): ordered moment 2.57 μB (for Co, at a low temperature)."], "ground_state": {"method": "r²SCAN+U", "program": "dft", "energy_above_hull_meV_per_atom": 25, "band_gap_eV": 3.95, "magnetic_order": "antiferromagnetic"}, "notes_on_the_results": {"notes": ["The remaining notes are on the crystal's structure and ground state.", "The crystal lies 25 meV per atom above another structure of this formula, a measured one (COD 2103614) in space group P4_2/mnm."]}, "run_times": {"this_property": ["HSE06 single point with band energies (12 atoms, 54 k-points, bands at 6 k-points, spin-polarised): 38 s on 16 vCPUs (AMD EPYC)."]}}